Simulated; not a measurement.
{"formula": "La5Pd2Al", "space_group": "I4/mcm", "property": "Bader charges", "method": {"name": "r²SCAN, with Bader's analysis of the density", "program": "our DFT code", "known_error": "In our tests on over 100 crystals, our DFT code's and VASP's mean charges of an element differed by 0.01 e in the median, and by about 0.3 e at most, in perchlorates, where our DFT code's match a calculation with all the electrons."}, "notes": ["Sites are numbered by element in the order of the structure's list, and are given only where an element's atoms differ by 0.05 e or more.", "A Bader charge is not an oxidation state: in a salt it's usually smaller, and in an alloy it also counts how the atoms share the space.", "Our own script averages the atoms' charges, and gives any maximum of the density on a bond between two like atoms of a non-metal or metalloid to those atoms.", "Electrons between the atoms, as in an electride, count as an atom's unless the density has a maximum there."], "structure": {"cell": {"a": 8.2, "c": 13.81}, "sites": [["La", "4c", 0, 0, 0], ["La", "16l", 0.1615, 0.6615, 0.1437], ["Pd", "8h", 0.3701, 0.8701, 0], ["Al", "4a", 0, 0, 0.25]], "relaxed_in": "r²SCAN", "starting_structure": "a calculated one from the Alexandria database"}, "values": {"mean_charges_e": {"La": 1.01, "Pd": -1.65, "Al": -1.77}, "charges_of_unlike_sites_e": {"La1": 1.11, "La2": 0.99}, "mean_basin_volumes_Å3": {"La": 27.3, "Pd": 29.3, "Al": 37.2}}, "ground_state": {"method": "r²SCAN", "program": "our DFT code", "energy_above_hull_meV_per_atom": 34, "magnetic_order": "none"}, "run_times": {"this_property": ["Our DFT code, r²SCAN single point with Bader charges (16 atoms, 200 k-points): 45 s on 4 vCPUs (AMD EPYC)."]}}